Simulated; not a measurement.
{"formula": "RbPbI3", "space_group": "Pnma", "property": "refractive index and optical absorption", "method": {"name": "r²SCAN with spin–orbit coupling, by independent particles, with the shift that would give HSE06's gap without the coupling, and without excitons, local fields or phonons", "program": "dft", "known_error": "In our tests it missed 15 measured gaps of compounds of Tl, Pb or Bi by 0.4 eV on average, mostly too low, and eight refractive indices were 4% too high."}, "notes": ["Each transition is smeared by 0.1 eV, which limits how well an onset is placed.", "If this is a halide perovskite, its gap with the coupling is far too narrow: in our tests by 0.5 eV with germanium, and in static cubic cells by 1.1 to 2.1 with tin and 1.5 with lead.", "The remaining notes are on the crystal's structure and ground state.", "Without spin–orbit coupling, the gap in r²SCAN+rVV10 of a halide of Tl or Pb is typically about 10% too narrow.", "With spin–orbit coupling a gap in r²SCAN+rVV10 is usually too narrow, so it needn't be nearer the real one than the gap without."], "caution": "The crystal's structure or ground state is in some doubt; see the notes after the results.", "values": {"refractive_index_at_long_wavelengths": 2.28, "electronic_permittivity": 5.19, "refractive_index_at_589_nm": 2.52, "refractive_index_at_589_nm_by_polarisation": {"along a": 2.47, "along b": 2.6, "along c": 2.49}, "birefringence_at_long_wavelengths": 0.085, "birefringence_at_589_nm": 0.129, "abbe_number": null, "onset_of_direct_absorption_at_1_per_μm_eV": 2.5, "onset_above_band_gap_eV": 0.06, "onset_of_direct_absorption_at_10_per_μm_eV": 2.92, "direct_absorption_at_589_nm_per_μm": 0, "efficiency_of_an_ideal_solar_cell_0.5_μm_thick_by_direct_absorption_percent": 12.0}, "measured": ["Measured on RbPbI3 (Pnma): electronic permittivity 4.82 (film, refractive index from interference)."], "structure": {"cell": {"a": 10.233, "b": 4.769, "c": 17.35}, "sites": [["Rb", "4c", 0.0866, 0.25, 0.1748], ["Pb", "4c", 0.3342, 0.25, 0.9412], ["I", "4c", 0.1917, 0.25, 0.7847], ["I", "4c", 0.3429, 0.25, 0.5104], ["I", "4c", 0.4722, 0.25, 0.1165]], "relaxed_in": "r²SCAN+rVV10", "starting_structure": "a calculated one from the Materials Project"}, "ground_state": {"method": "r²SCAN+rVV10", "program": "dft", "energy_above_hull_meV_per_atom": 0, "magnetic_order": "none"}, "notes_on_the_results": {"notes": ["Every transition is moved up by 0.35 eV, which without the coupling would make the least direct gap 3.20 eV, as in HSE06. The coupling narrows r²SCAN's least direct gap by 0.70 eV, to 2.16 eV, which the shift makes 2.50 eV. It narrows r²SCAN's band gap by 0.68 eV, and the same change turns the 3.13 eV in HSE06 into 2.44 eV.", "All polarisations reach 1 per μm together, at 2.50 eV.", "Up to 10 eV, the mean ε₂, smoothed by 0.1 eV, has peaks of 6.1 at 3.6 eV, 6.0 at 4.7 eV and 4.3 at 7.8 eV.", "The mean index rises by 0.3631 from 656 to 486 nm, for an Abbe number of 4.2, which doesn't count, since the crystal absorbs at or near those wavelengths.", "Sunlight (AM1.5G) offers 6.9 mA/cm² above the band gap of 2.44 eV, of which a film 500 nm thick on a mirror, with no reflection at its front, absorbs 6.1 by direct transitions. With only the radiative loss of a perfect absorber with that gap, a film's efficiency would be 12.0%.", "Without the coupling, by the same functional and shift, absorption would reach 1 per μm at 3.22 eV, which is 0.09 eV above its band gap of 3.13 eV; the spread between polarisations would be 0.20 eV; the index at 589 nm would be 2.35; the Abbe number would be 11.0; a film's efficiency would be 2.5%.", "The remaining notes are on the crystal's structure and ground state.", "The ground state's band edges weren't searched for again with spin–orbit coupling, so its gap with that may be too wide."]}, "run_times": {"this_property": ["r²SCAN single point, 2 runs (20 atoms): 18 s (12 k-points) and 38 s (48 k-points) on 4 vCPUs (AMD EPYC).", "r²SCAN single point with band energies, 3 runs (20 atoms, 12 k-points): from 11 s (bands at 20 k-points) to 23 s (bands at 37 k-points) on 16 vCPUs (AMD EPYC), summing to 46 s.", "HSE06 single point with band energies (20 atoms, 10 k-points, bands at 9 k-points): 45 s on 32 vCPUs (AMD EPYC).", "r²SCAN+SOC single point with band energies (20 atoms, 12 k-points, with a search for the band edges over many further k-points): 31 s on 16 vCPUs (AMD EPYC).", "r²SCAN+SOC single point with independent-particle optics (20 atoms, 32 k-points, 256-point k-mesh for the optics, 576 bands): 12 min on 16 vCPUs (AMD EPYC).", "r²SCAN single point with independent-particle optics (20 atoms, 32 k-points, 256-point k-mesh for the optics, 288 bands): 2.0 min on 16 vCPUs (AMD EPYC).", "r²SCAN single point with independent-particle optics (20 atoms, 30 k-points, 288 bands, k·p interpolation between the k-points): 3.5 min on 4 vCPUs (AMD EPYC).", "Together these used 4.9 vCPU-hours."]}}